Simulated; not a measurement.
{"formula": "K6LiFe24S26Cl", "space_group": "Pmm2", "property": "magnetic ordering temperature, exchange couplings and magnons", "method": {"name": "r²SCAN linear response, with a classical Monte Carlo", "program": "The DFT code and UppASD 6.0.2", "known_error": "On insulators it came within a fifth of the measured ordering temperature for 10 of 16 in our first test, but within a quarter for only 3 of 11 in a second, where it gave 0.5 to 5 times the measured one."}, "notes": ["These values belong to the calculated collinear order, which may well not be the real one, and another order would have others.", "The spins are turned slightly, with all the electrons free to relax, and the energy is mapped on E = −Σ J e·e over pairs of unit vectors, so a positive J favours parallel spins.", "The response is on a k-mesh of 36 points, with 592 empty bands and a smearing of 0.05 eV.", "The model leaves out anisotropy, which can hold a collinear order against a small gain.", "The Curie–Weiss temperature is much rougher than an ordering temperature, and can have the wrong sign where couplings compete.", "The spins' sizes are as the DFT code shares out the whole cell's spin among its atoms, which gives them much of what they induce around them.", "A coupling's neighbours are the number of such pairs that an atom of its first site has, on average.", "With the same couplings, quantum spins S would have mean-field and Curie–Weiss temperatures (S + 1)/S times as large as these classical ones.", "For Cr, Mn, Fe and Ni, r²SCAN's couplings are about 1.1 to 1.7 times too strong (judging by Alaei et al., arXiv:2504.15764). Classical spins order too low, which partly hides that in the temperature.", "An element's sites are numbered as they come in the structure.", "The remaining notes are on the crystal's structure and ground state.", "r²SCAN can choose the wrong magnetic order, or give one to a crystal that really has none."], "caution": "Some of these results are doubtful; see the notes after them.", "values": {"curie_temperature_K": 439, "mean_field_temperature_K": 1400, "curie_weiss_temperature_K": -122, "model_keeps_the_order": false, "magnon_bandwidth_meV": null, "mean_spins_as_shares_of_the_whole_spin_μB": {"Fe4": 3.11, "Fe3": 3.3, "Fe2": 3.24, "Fe1": 3.23, "Fe6": 3.33, "Fe5": 3.13}, "chief_couplings": [{"pair": "Fe4–Fe4", "distance_Å": 2.6, "neighbours": 1, "spins": "parallel", "J_meV": 69.2}, {"pair": "Fe4–Fe4", "distance_Å": 2.6, "neighbours": 1, "spins": "parallel", "J_meV": 49.6}, {"pair": "Fe6–Fe6", "distance_Å": 2.6, "neighbours": 2, "spins": "parallel", "J_meV": 111.0}, {"pair": "Fe5–Fe5", "distance_Å": 2.6, "neighbours": 2, "spins": "parallel", "J_meV": 52.2}, {"pair": "Fe2–Fe2", "distance_Å": 2.6, "neighbours": 1, "spins": "parallel", "J_meV": 109.0}, {"pair": "Fe2–Fe2", "distance_Å": 2.62, "neighbours": 1, "spins": "parallel", "J_meV": 85.0}, {"pair": "Fe1–Fe1", "distance_Å": 2.6, "neighbours": 1, "spins": "parallel", "J_meV": 110.2}, {"pair": "Fe1–Fe1", "distance_Å": 2.63, "neighbours": 1, "spins": "parallel", "J_meV": 89.9}, {"pair": "Fe3–Fe3", "distance_Å": 2.61, "neighbours": 2, "spins": "parallel", "J_meV": 117.1}, {"pair": "Fe4–Fe3", "distance_Å": 2.8, "neighbours": 1, "spins": "opposed", "J_meV": -63.9}, {"pair": "Fe4–Fe3", "distance_Å": 3.82, "neighbours": 2, "spins": "opposed", "J_meV": -31.5}, {"pair": "Fe2–Fe1", "distance_Å": 2.86, "neighbours": 1, "spins": "opposed", "J_meV": -97.4}, {"pair": "Fe1–Fe5", "distance_Å": 3.59, "neighbours": 1, "spins": "opposed", "J_meV": -32.1}, {"pair": "Fe2–Fe6", "distance_Å": 3.6, "neighbours": 1, "spins": "opposed", "J_meV": -32.5}, {"pair": "Fe3–Fe1", "distance_Å": 3.63, "neighbours": 1, "spins": "opposed", "J_meV": -50.8}, {"pair": "Fe6–Fe5", "distance_Å": 3.83, "neighbours": 2, "spins": "opposed", "J_meV": -35.1}]}, "structure": {"cell": {"a": 10.343, "b": 10.375, "c": 10.696}, "sites": [["K", "1a", 0, 0, 0], ["K", "1a", 0, 0, 0.4104], ["K", "2e", 0.3001, 0, 0.7042], ["K", "2g", 0, 0.2984, 0.7058], ["Li", "1d", 0.5, 0.5, 0.2039], ["Fe", "4i", 0.1259, 0.3731, 0.0717], ["Fe", "4i", 0.1257, 0.3736, 0.3395], ["Fe", "4i", 0.3737, 0.1253, 0.0753], ["Fe", "4i", 0.3741, 0.1249, 0.3366], ["Fe", "4i", 0.3744, 0.3748, 0.8372], ["Fe", "4i", 0.3746, 0.3746, 0.5747], ["S", "1b", 0, 0.5, 0.4758], ["S", "1b", 0, 0.5, 0.9361], ["S", "1c", 0.5, 0, 0.4718], ["S", "1c", 0.5, 0, 0.9382], ["S", "1d", 0.5, 0.5, 0.4384], ["S", "1d", 0.5, 0.5, 0.9715], ["S", "2e", 0.2483, 0, 0.2067], ["S", "2f", 0.2464, 0.5, 0.2055], ["S", "2f", 0.2509, 0.5, 0.7067], ["S", "2g", 0, 0.252, 0.2058], ["S", "2h", 0.5, 0.2494, 0.2064], ["S", "2h", 0.5, 0.2506, 0.7065], ["S", "4i", 0.2346, 0.2353, 0.9427], ["S", "4i", 0.2352, 0.2372, 0.469], ["Cl", "1a", 0, 0, 0.7047]], "relaxed_in": "r²SCAN", "starting_structure": "a measured one from the Crystallography Open Database"}, "ground_state": {"method": "r²SCAN", "program": "dft", "energy_above_hull_meV_per_atom": 0, "magnetic_order": "ferrimagnetic"}, "notes_on_the_results": {"notes": ["In this calculation it is an insulator, with a gap of 0.13 eV. That is judged on a k-mesh, between whose points so narrow a gap may close. The moments on S5 (0.16 μB), S6 (0.13 μB), S3 (0.13 μB), S4 (0.15 μB), S1 (0.17 μB) and S2 (0.16 μB) count as induced, and not as spins.", "All of one atom's couplings add up to: Fe4 +260, Fe3 +350, Fe2 +405, Fe1 +416, Fe6 +312, Fe5 +230 meV. In such a sum each counts as positive where it favours this order. The model fades them out between 7 and 14 Å, and each sum is of the faded ones, though the chief couplings are given whole. Couplings that aren't listed change these sums markedly. In the model, parallel spins lie 181 meV per spin above this order, with the structure held.", "Cooled in UppASD, the model ends in a spiral or canted state, 1.5 meV per spin below this order. That gain is 0.9% of the cooled state's energy. In that state the Fe3–Fe5 pairs at 3.63 Å that are parallel in this order have a mean cosine of −0.02, and the Fe4–Fe6 pairs at 3.63 Å that are parallel in this order have a mean cosine of −0.04.", "In a classical Monte Carlo (UppASD) the cooled state orders at 439 K, against 1400 K in mean field. That state isn't the collinear order that was calculated, but is nearly level with it and has no net moment either, so its temperatures are taken for the crystal's.", "The remaining notes are on the crystal's structure and ground state.", "The crystal's structure is within 0.1 Å of space group P4/mmm.", "The crystal's relaxation began in space group Pm-3m with 58 atoms in the primitive cell, and didn't keep that symmetry.", "Its opposed Fe moments are equal, as in an antiferromagnet, and it counts as ferrimagnetic only because no symmetry relates their sites.", "Without a U, the gap in r²SCAN of a compound with moments on an open d shell can be several times too narrow."]}, "run_times": {"this_property": ["r²SCAN single point (58 atoms, 3×3×3 k-mesh, spin-polarised, light settings): 90 s on 16 vCPUs (Intel Xeon).", "r²SCAN single point with exchange couplings (58 atoms, 36 k-points, spin-polarised): 2.4 h on 32 vCPUs (Intel Xeon).", "UppASD, classical Heisenberg Monte Carlo temperature scan with the model's ground state (24 spins and 2,876 couplings per cell, supercells of some thousands of spins): 62 s on 16 vCPUs (AMD EPYC).", "Together these used 78 vCPU-hours."]}}